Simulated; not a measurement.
{"formula": "Sr5Ge2P", "space_group": "I4/mcm", "property": "magnetic ground state among collinear orders", "method": {"name": "r²SCAN", "program": "dft", "known_error": "On insulators without a U in our tests, it told rightly whether a magnet has a net moment or is an antiferromagnet in 124 of 135, missed measured ordered moments by 0.4 μB on average, and gave an order to 9 of 22 that really have none. Its competing phases and elements may have used any of our builds. Put on one zero, their energies agreed within 0.13 meV per atom in nine of ten, but about one magnetic run in fifty ended in another state."}, "notes": ["The moments are spins alone, and a site's is that within a sphere whose radius is about 0.4 of its atom's shortest bond.", "A label such as Sr2 counts that element's sites, in the structure's order."], "caution": "Some of these results are doubtful; see the notes after them.", "values": {"magnetic_order": "antiferromagnetic", "kind_of_order_is_decided_in_this_method": true, "net_moment_μB_per_formula_unit": 0.0, "site_moments_μB": {"Sr2": [0.04, -0.04], "P": [0.04, -0.04]}, "list_of_orders": [{"order": "the ground state's order (spins opposed in none of the Sr2–Sr2 pairs at 3.64 Å and all at 4.39 Å)", "energy_meV_per_magnetic_atom": -5.3}, {"order": "spins opposed in half of the Sr2–Sr2 pairs at 3.64 Å and half at 4.39 Å", "energy_meV_per_magnetic_atom": -3.6}, {"order": "spins opposed in all of the Sr2–Sr2 pairs at 3.64 Å and all at 4.39 Å", "energy_meV_per_magnetic_atom": -2.9}, {"order": "parallel spins", "energy_meV_per_magnetic_atom": 0}]}, "structure": {"cell": {"a": 8.125, "c": 15.156}, "sites": [["Sr", "4c", 0, 0, 0], ["Sr", "16l", 0.1737, 0.6737, 0.1449], ["Ge", "8h", 0.3851, 0.8851, 0], ["P", "4a", 0, 0, 0.25]], "relaxed_in": "r²SCAN", "starting_structure": "a calculated one from the Alexandria database"}, "ground_state": {"method": "r²SCAN", "program": "dft", "energy_above_hull_meV_per_atom": 46}, "notes_on_the_results": {"notes": ["By their coarse meshes of k-points, the list's energies can be several meV off.", "Spins are parallel out to 4.25 Å, and opposed in all of the Sr2–Sr2 pairs at 4.39 Å and in none of the P–P pairs at 5.75 Å. Each spin is spread over several atoms or lies between them. The spin density's absolute value adds up to 0.91 μB per formula unit, and the moments within atomic spheres, without their signs, to 0.21. The state that counts as parallel spins has a net moment of 0.98 μB per formula unit.", "This is the lowest state found from 14 collinear starts. The list's distances and energies, per magnetic atom, are from rougher runs with fewer k-points, on the structure relaxed from parallel spins. With the full k-points, and relaxed only where that promised a gain, this state lies 5.2 meV per magnetic atom below parallel spins. Relaxing this order promised next to no gain, so its structure is the one to which the parallel start relaxed. Most of the moment lies outside the spheres of the atoms that count as magnetic, so these energies aren't couplings between those atoms' spins. The list leaves out the starts that lost their opposed spins, or that were compared only on other k-points. In the list, the state at 0 is a metal. The atoms that count as magnetic here are 4/5 of the Sr and all of the P."]}}